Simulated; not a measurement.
{"formula": "MgMn4Ta4Nb4O24", "space_group": "P1", "property": "refractive index and optical absorption", "method": {"name": "r²SCAN+U by independent particles, moved to HSE06's gap, without excitons, local fields, phonons or spin–orbit coupling", "program": "dft", "known_error": "We have no test on magnets, and in our tests on 54 other crystals with direct gaps over 1.2 eV, it missed the refractive index measured below the gap by 3% on average."}, "notes": ["In a magnet one shift for all transitions is crude, and those within an ion's own shell, which colour many such crystals, are missing.", "The onsets share the error of HSE06's gap. In our tests on 44 magnetic insulators of 3d metals, HSE06 missed the measured gap, mostly an edge of absorption, by 0.7 eV on average, and was usually too wide.", "The remaining notes are on the crystal's structure and ground state.", "In our tests on oxides of divalent Mn or Ni, the gap in r²SCAN with a U was mostly too narrow, by up to 1.8 eV.", "r²SCAN+U can choose the wrong magnetic order, or give one to a crystal that really has none."], "caution": "Some of these results are doubtful; see the notes after them.", "values": {"refractive_index_at_long_wavelengths": 2.26, "electronic_permittivity": 5.09, "refractive_index_at_589_nm": 2.39, "refractive_index_at_589_nm_by_polarisation": {"at 35° from c": 2.29, "at 41° from b": 2.32, "at 21° from a": 2.54}, "birefringence_at_long_wavelengths": 0.16, "birefringence_at_589_nm": 0.244, "abbe_number": null, "onset_of_direct_absorption_at_1_per_μm_eV": 1.71, "onset_above_band_gap_eV": 0.14, "onset_of_direct_absorption_at_10_per_μm_eV": 3.56, "direct_absorption_at_589_nm_per_μm": 2.0, "efficiency_of_an_ideal_solar_cell_0.5_μm_thick_by_direct_absorption_percent": 24.1}, "structure": {"cell": {"a": 5.094, "b": 5.906, "c": 14.607, "alpha": 90.69, "beta": 91.23, "gamma": 90.57}, "sites": [["Mg", "1a", 0, -0.0175, -0.0022], ["Mn", "1a", 0.0206, 0.3657, 0.6547], ["Mn", "1a", 0.52, 0.2183, 0.1488], ["Mn", "1a", 0.5225, 0.7087, 0.6542], ["Mn", "1a", 0.9733, 0.8625, 0.1798], ["Ta", "1a", 0.0611, 0.4577, 0.9898], ["Ta", "1a", 0.5021, 0.2119, 0.495], ["Ta", "1a", 0.5484, 0.2309, 0.8213], ["Ta", "1a", 0.9936, 0.362, 0.3251], ["Nb", "1a", 0.0459, 0.8799, 0.8039], ["Nb", "1a", 0.4828, 0.7177, 0.3217], ["Nb", "1a", 0.5108, 0.7062, 0.9926], ["Nb", "1a", 0.9972, 0.8599, 0.497], ["O", "1a", 0.1632, 0.6666, 0.4036], ["O", "1a", 0.1727, 0.1673, 0.4137], ["O", "1a", 0.179, 0.6642, 0.7312], ["O", "1a", 0.1755, 0.7301, 0.0676], ["O", "1a", 0.1761, 0.2316, 0.0673], ["O", "1a", 0.2158, 0.145, 0.7506], ["O", "1a", 0.3072, 0.4422, 0.2603], ["O", "1a", 0.3251, 0.9389, 0.5572], ["O", "1a", 0.3507, 0.9214, 0.2439], ["O", "1a", 0.3365, 0.9398, 0.9019], ["O", "1a", 0.3548, 0.4371, 0.8978], ["O", "1a", 0.3651, 0.4162, 0.5746], ["O", "1a", 0.6667, 0.9086, 0.4156], ["O", "1a", 0.6745, 0.4026, 0.4064], ["O", "1a", 0.6832, 0.4263, 0.7385], ["O", "1a", 0.6855, 0.9467, 0.0747], ["O", "1a", 0.7055, 0.9499, 0.7549], ["O", "1a", 0.6985, 0.4759, 0.0548], ["O", "1a", 0.804, 0.6299, 0.2641], ["O", "1a", 0.8268, 0.1348, 0.559], ["O", "1a", 0.8457, 0.1628, 0.2425], ["O", "1a", 0.8624, 0.6584, 0.5749], ["O", "1a", 0.8589, 0.2024, 0.9034], ["O", "1a", 0.8759, 0.7188, 0.9113]], "relaxed_in": "r²SCAN+U (U = 1.7 eV on Mn)", "starting_structure": "a calculated one from the Materials Project"}, "ground_state": {"method": "r²SCAN+U", "program": "dft", "energy_above_hull_meV_per_atom": 58, "magnetic_order": "antiferromagnetic", "kind_of_order_is_decided_in_this_method": false}, "notes_on_the_results": {"notes": ["Every transition is moved up by 0.79 eV, which makes the least direct gap 1.61 eV, as in HSE06. The band gap in HSE06 is 1.56 eV, and without phonons nothing is absorbed between the two.", "The transition across r²SCAN+U's least direct gap is forbidden or nearly so: its Kane energy 2|p|²/m is under 0.01 eV. No transition at that point up to 3.0 eV higher has a mean Kane energy of 1 eV.", "Some polarisation reaches 1 per μm at 1.63 eV, and at 1.85 eV all of them do, a spread of 0.22 eV. The first polarisation lies at 22° from a and the last at 42° from c, 67° apart.", "Up to 9 eV, the mean ε₂, smoothed by 0.1 eV, has peaks of 1.1 at 2.6 eV, 3.0 at 4.4 eV and 5.6 at 7.0 eV.", "Light of 589 nm lies above the direct gap, so the index there is the real part of a complex one, which we haven't tested and which can change fast with the wavelength. The mean index rises by 0.0653 from 656 to 486 nm, for an Abbe number of 21.2, which doesn't count, since the crystal absorbs at or near those wavelengths.", "Sunlight (AM1.5G) offers 26.9 mA/cm² above the band gap of 1.56 eV, of which a film 500 nm thick on a mirror, with no reflection at its front, absorbs 20.9. With only the radiative loss of a perfect absorber with that gap, a film's efficiency would be 24.1%.", "The remaining notes are on the crystal's structure and ground state.", "The magnetic order is undecided, since the lowest states are too close to rank with confidence."]}, "run_times": {"this_property": ["HSE06 single point with band energies (74 atoms, 9 k-points, bands at 2 k-points, spin-polarised): 4.4 min on 32 vCPUs (AMD EPYC).", "r²SCAN+U single point with independent-particle optics (74 atoms, 48 k-points, 24-point k-mesh for the optics, 636 bands, k·p interpolation between the k-points, spin-polarised): 9.6 min on 16 vCPUs (AMD EPYC).", "r²SCAN+U single point with independent-particle optics (74 atoms, 48 k-points, 1 k-point for the optics, 211 empty bands, spin-polarised): 28 min on 16 vCPUs (AMD EPYC).", "Together these used 12 vCPU-hours."]}}